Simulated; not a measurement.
{"formula": "W2O4(PO4)", "space_group": "P2_12_12_1", "property": "vacancy", "of": {"defect": "P vacancy", "charge": 0}, "method": {"name": "r²SCAN+U (U = 3 eV on W) supercell, relaxed in a fixed cell", "program": "dft", "known_error": ""}, "notes": ["It is in a ferromagnetic supercell of 88 atoms that repeats every 8.5 Å.", "No start put an electron or a hole on a chosen atom, so a lower state in which one is trapped may have been missed.", "In the compound the chemical potential of P is at most its element's, and wherever it is lower, the vacancy costs less by as much.", "The values leave out spin–orbit coupling.", "The remaining notes are on the crystal's structure and ground state.", "The magnetic orders were compared without spin–orbit coupling, which is strong on W, and can change which is lowest.", "r²SCAN+U can choose the wrong magnetic order, or give one to a crystal that really has none.", "A U can give moments to a compound with one d electron that really has none, as it does the metal SrVO₃, and VO₂, whose ions really pair."], "caution": "The crystal's structure or ground state is in some doubt; see the notes after the results.", "structure": {"cell": {"a": 5.296, "b": 6.606, "c": 17.438}, "sites": [["W", "4a", 0.2423, 0.0884, 0.4556], ["W", "4a", 0.2442, 0.7467, 0.6274], ["P", "4a", 0.2333, 0.4497, 0.312], ["O", "4a", 0.0233, 0.5617, 0.5874], ["O", "4a", 0.0235, 0.0529, 0.1789], ["O", "4a", 0.018, 0.9011, 0.4025], ["O", "4a", 0.0351, 0.7311, 0.0047], ["O", "4a", 0.052, 0.408, 0.8341], ["O", "4a", 0.2332, 0.6093, 0.7281], ["O", "4a", 0.2424, 0.2589, 0.3615], ["O", "4a", 0.2458, 0.9088, 0.5412]], "relaxed_in": "r²SCAN+U (U = 3 eV on W)", "starting_structure": "a measured one from the Crystallography Open Database"}, "values": {"formation_energy_with_its_atom_put_in_its_element_eV": 5.76, "the_same_with_no_atom_moved_eV": 14.52, "element_as": "black P (space group Cmce; measured enthalpies usually start from red P or else from white P, which lies higher)", "change_of_net_moment_muB": -5.0}, "ground_state": {"method": "r²SCAN+U", "program": "dft", "energy_above_hull_meV_per_atom": 0, "magnetic_order": "ferromagnetic", "kind_of_order_is_decided_in_this_method": false}, "notes_on_the_results": {"notes": ["Relaxing moves the nearest atoms: 4 O by 0.06 to 0.38 Å outwards.", "A learned potential (PET-OMat) gave DFT its first guess, and found no other low minimum by pushing the atoms around this vacancy. From the undistorted crystal, DFT reached the same energy.", "The remaining notes are on the crystal's structure and ground state.", "The magnetic order is undecided, since the lowest states are too close to rank with confidence.", "The ground state's Fermi level lies about 1.1 eV above a gap of about 1.4 eV, with 4 electrons between them for every 44 atoms.", "The crystal comes out as a metal with its U, which suits insulators: a U favours moments, and an order of charges or orbitals that would open a gap can be missed."]}, "run_times": {"this_property": ["The learned potential PET-OMat, relaxations of a supercell with a vacancy (87 atoms, 1 defect position): 5.4 min on 16 vCPUs (AMD EPYC).", "r²SCAN+U relaxation in a fixed cell, 3 runs (16 k-points, spin-polarised): from 3.0 min (87 atoms, 14 steps) to 15 min (87 atoms, 17 steps) on 16 vCPUs, summing to 32 min.", "r²SCAN+U single point, 3 runs (spin-polarised): from 17 s (44 atoms, 32 k-points) to 14 min (87 atoms, 16 k-points) on 16 vCPUs, summing to 16 min.", "r²SCAN+U single point (87 atoms, 144 k-points, spin-polarised): 18 min on 32 vCPUs (Intel Xeon).", "Together these used 24 vCPU-hours.", "Its runs, timed or not, include those on the perfect crystal, but not any shared ones behind its element's energy."]}}